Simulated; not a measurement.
{"formula": "HoCuIn", "space_group": "P-62m", "property": "surface energy and work function", "of": {"face": "(0 0 0 1)", "terminations": ["Ho3Cu, with Cu2In3 at 1.92 Å beneath it as cut", "Cu2In3, with Ho3Cu at 1.92 Å beneath it as cut"]}, "method": {"name": "r²SCAN on a slab", "program": "our DFT code", "known_error": "In our r²SCAN tests, work functions were 0.2 eV too low on average and up to 0.7 (37 faces of 16 crystals), and five elements' mean surface energies within 21% of measurement; compounds' are untested."}, "notes": ["The surface stress is rough: in our test on one face of a metal, it went from 0.8 to 1.9 N/m with the mesh and the thickness.", "The cut breaks 18.7 Ho–In (3.14 to 3.29 Å), 12.5 Ho–Cu (2.96 Å) and 6.2 Cu–In (2.71 Å) bonds per nm², for the two new faces together.", "The slab's two sides differ, so its energy and stress are their means, and any pair of numbers is in the order of the terminations.", "The slab is bare and stoichiometric. A learned potential (PET-OMat) chose its cut and starting positions, from which r²SCAN relaxed it, with its middle held. A reconstruction may have been missed, and no other thickness was tried.", "The remaining notes are on the crystal's structure and ground state.", "Ho is calculated as trivalent, with its 4f electrons held in the core, so their moment and levels are left out. Its PAW file is pslibrary's, regenerated with an added f projector that was set by agreement with VASP."], "values": {"mean_surface_energy_J_per_m2": 1.38, "work_function_eV": [3.21, 4.34], "mean_tensile_surface_stress_averaged_over_directions_N_per_m": 1.3, "outer_atoms_move_out_from_slab_middle_A": [{"Ho": -0.08, "Cu": -0.04}, {"Cu": -0.13, "In": 0.04}]}, "structure": {"cell": {"a": 7.445, "c": 3.84}, "sites": [["Ho", "3f", 0.4097, 0, 0], ["Cu", "1a", 0, 0, 0], ["Cu", "2d", "1/3", "2/3", 0.5], ["In", "3g", 0.7439, 0, 0.5]], "relaxed_in": "r²SCAN", "starting_structure": "a calculated one from the Materials Project", "slab": {"atoms": 27, "thickness_A": 11.5, "surface_cell": {"a": 7.45, "b": 7.45, "gamma": 120.0}}}, "ground_state": {"method": "r²SCAN", "program": "our DFT code", "energy_above_hull_meV_per_atom": 0, "magnetic_order_without_4f_moments": "none"}, "run_times": {"this_property": ["The learned potential PET-OMat, first guess at the structure, which DFT may not use (9 atoms): 9 s on 4 vCPUs (AMD EPYC).", "The learned potential PET-OMat, screening and relaxations of candidate slabs, 3 runs (at most 112 atoms): from 28 s (1 face) to 3.9 min (10 faces) on 16 vCPUs (AMD EPYC), summing to 5.1 min.", "Our DFT code, r²SCAN relaxation in a fixed cell, 4 runs (cell with vacuum): from 28 s (27 atoms, 25 k-points, 4 steps) to 2.4 min (36 atoms, 25 k-points, 5 steps) on 16 vCPUs (AMD EPYC), summing to 4.8 min.", "Our DFT code, r²SCAN single point, 5 runs: from 41 s (27 atoms, 64 k-points, cell with vacuum) to 88 s (36 atoms, 49 k-points, cell with vacuum) on 16 vCPUs (AMD EPYC), summing to 5.4 min.", "Our DFT code, r²SCAN single point, 3 runs (9 atoms): from 37 s (1,088 k-points) to 2.7 min (1,320 k-points) on 4 vCPUs (AMD EPYC), summing to 6.0 min.", "Together these used 4.5 vCPU-hours.", "These runs were for 4 cuts of its faces together."]}}